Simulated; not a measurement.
{"formula": "CaLa2In", "space_group": "P4/mmm", "property": "electric field gradients and quadrupole couplings", "method": {"name": "r²SCAN", "program": "dft", "known_error": "In our tests on 74 crystals, 83 quadrupole couplings of various elements lay typically 10% from the measured ones, and within 25% four times in five, though small ones can be far off."}, "notes": ["The gradients are for atoms at rest. Vzz is the tensor's principal value of largest size. A coupling is the size of eQVzz/h, for the isotope's tabulated quadrupole moment Q (Stone, IAEA, INDC(NDS)-0833, 2021).", "Spin–orbit coupling is left out, which can move the gradients at and beside In. In our tests it moved some heavy elements' by next to nothing, and Bi's in Bi₂Se₃ by over half."], "caution": "Some of these results are doubtful; see the notes after them.", "values": {"sites": {"Ca": {"Vzz_1e21_V_per_m2": 0.84, "asymmetry": 0.0, "isotope": "43Ca", "quadrupole_coupling_size_MHz": 0.83, "highest_NQR_line_MHz": 0.178}, "La": {"Vzz_1e21_V_per_m2": 12.3, "asymmetry": 0.19, "isotope": "139La", "quadrupole_coupling_size_MHz": 61.2, "highest_NQR_line_MHz": 13.1}, "In": {"Vzz_1e21_V_per_m2": -1.39, "asymmetry": 0.0, "Vzz_axis": "along c", "isotope": "115In", "quadrupole_coupling_size_MHz": 26.0, "highest_NQR_line_MHz": 4.33}}}, "structure": {"cell": {"a": 5.102, "c": 5.073}, "sites": [["Ca", "1a", 0, 0, 0], ["La", "2e", 0, 0.5, 0.5], ["In", "1c", 0.5, 0.5, 0]], "relaxed_in": "r²SCAN", "starting_structure": "a calculated one from the Alexandria database"}, "ground_state": {"method": "r²SCAN", "program": "dft", "energy_above_hull_meV_per_atom": 94, "magnetic_order": "none"}, "notes_on_the_results": {"notes": ["By Löwdin's projections, In's p orbital along the axis of Vzz holds 0.82 electrons, and the two across it 0.89 each on average. These counts move charge from anions to cations, so they compare only between sites with like neighbours, and to about 0.03 electron. In our tests an imbalance of under 0.2 electron followed the gradient poorly.", "At Ca and La, a coarser mesh of k-points may change the gradient by up to a quarter, or by 0.04 × 10²¹ V/m² where it is small."]}, "run_times": {"this_property": ["r²SCAN single point with electric field gradients (4 atoms, 7,680 k-points): 14 s on 16 vCPUs (AMD EPYC).", "r²SCAN single point with electric field gradients (4 atoms, 2,816 k-points): 40 s on 4 vCPUs (Intel Xeon).", "r²SCAN single point (4 atoms, 1,600 k-points): 33 s on 4 vCPUs (Intel Xeon).", "Together these used 8.6 vCPU-minutes."]}}